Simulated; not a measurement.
{"material": "P-62m TaN(10-11) on Pm-3m TmTl(110)", "family": "joints between two conductors", "design": {"substrate": "TmTl", "film": "TaN", "fit": 1}, "method": "One abrupt interface between two stoichiometric slabs in vacuum, at 0 K, with the film strained to the substrate. Indices are on the axes of each space group's standard setting. Each crystal was relaxed beforehand in r²SCAN+rVV10 in VASP. The learned potential PET-MAD ranked its faces and endings, and with D3 chose the arrangement, and but for magnetic metals and some other magnets set the film's thinning and inner displacements and each slab's far face, which DFT holds as they are. r²SCAN+rVV10 in our DFT code (PAW, 480 eV, dipole correction) relaxed up to 6 Å on each side of the interface, and the same atoms of each slab alone, for up to three pairs of endings. The values are those of the pair with the highest work of separation less the cost of its two cuts, which is the potential's less what the bare slabs gain in DFT.", "check_against_measurements": {"summary": "The works were compared with published values for 30 pairs. The 6 pairs of solid elements, whose values rest on estimated surface energies, were 0.27 J/m² off (root mean square), but the 24 of a metal on a carbide, nitride or boride, mostly measured as liquid drops and then raised by 28% (the median by which the solid metals' calculated surface energies exceed their liquids' measured surface tensions), were 1.3 J/m² too high on average, and their differences hardly beat predicting none (1.15 against 1.26 J/m²). The work functions of 41 faces, nearly all of elements, were 0.31 eV off, and 0.11 eV too low on average. Works between other compounds, and the distance, are unchecked. About a fifth of the library was added after this comparison: most of its magnets, ordered alloys and semimetals, every crystal of over 24 atoms, and those with Pr, Nd or a noble gas.", "properties": {"work of separation": {"bar": "missed, with an error in a change of 1.18 J/m², against a bar of 0.45 and 1.44 for predicting no change", "least_change_taken_as_resolved": "1.45 J/m²"}, "contact potential": {"bar": "missed, with an error in a change of 0.41 eV, against a bar of 0.30 and 0.82 for predicting no change", "least_change_taken_as_resolved": "0.45 eV"}}}, "known_limit": "Where our DFT code holds a lanthanide's 4f shell in the core, it uses pslibrary's PAW files with an added f projector. That projector was set by agreement with VASP, so a repeat in VASP isn't wholly independent.", "warnings": ["The 4f electrons of Tm are held in the core, as for a trivalent atom, by pslibrary's PAW files with an added f projector that was set by agreement with VASP.", "Nothing tests how far the two crystals would react in time, or whether this interface could be grown. Other faces, endings or oxygen contents can give very different values."], "substrate": {"formula": "TmTl", "space_group": "Pm-3m", "lattice_lengths_A": [3.707, 3.707, 3.707], "face": "(110)", "cells_in_the_ending": 1, "outer_planes_before_relaxing": "TmTl, TmTl at 2.6 Å", "on_the_relaxed_bare_face": "each element's outermost atom lies at a depth of 0.0 Å for Tl and 0.1 Å for Tm", "bare_work_function_eV": 3.81}, "film": {"formula": "TaN", "space_group": "P-62m", "lattice_lengths_A": [5.193, 5.193, 2.905], "face": "(10-11)", "cells_in_the_ending": 1, "outer_planes_before_relaxing": "N, Ta at 0.6 Å, TaN at 1.0 Å, Ta at 1.4 Å", "on_the_relaxed_bare_face": "each element's outermost atom lies at a depth of 0.0 Å for N and 0.5 Å for Ta", "note": "The lattice lengths are the unstrained crystal's, and the bare levels the strained film's.", "bare_work_function_eV": 4.02}, "fit": "2 cells of TaN(10-11) on 3 of TmTl(110), with [1-210] along [1-10], in 58.3 Å² and 90 atoms; the film is strained by +3.9% and +1.0% in the plane and −1.1% along its normal", "values": {"work_of_separation_J_per_m2": 2.76, "shortest_distance_across_A": 2.22, "contact_potential_eV": 0.21}, "standard_errors": {}, "definitions": {"work_of_separation_J_per_m2": "The energy to part the interface into two relaxed slabs, with the film still strained.", "shortest_distance_across_A": "The shortest distance between an atom of the substrate and one of the film.", "contact_potential_eV": "The film's work function less the substrate's, on the bare faces that join."}, "search": ["the learned potential PET-MAD, with D3's dispersion, relaxed 32 placings, and has a work of separation of 2.71 J/m² for this one", "TmTl ends, before relaxing and in one cell of its face, in TmTl, TmTl at 2.6 Å", "TaN ends, before relaxing and in one cell of its face, in N, Ta at 0.6 Å, TaN at 1.0 Å, Ta at 1.4 Å", "the potential has no spin, and was given Y in place of Tm"], "other_endings": [], "bonding": "shortest distance across 2.22 Å (N–Tm, the film's atom first); contacts within 1.17 times their covalent radii and 0.7 Å of both atoms' shortest: N–Tm 6.9 per nm² at 2.22–2.64 Å, Ta–Tm 6.9 per nm² at 3.01–3.32 Å, Ta–Tl 10.3 per nm² at 3.04–3.46 Å", "structure": {"cell_A": [[0.0, 5.243, 0.0], [-11.122, 0.0, 0.0], [0.0, 0.0, 38.4]], "symbols": "Tm Tl Tm Tl Tm Tl Tm Tl Tm Tl Tm Tl Tm Tl Tm Tl Tm Tl Tm Tl Tm Tl Tm Tl Tm Tl Tm Tl Tm Tl N Ta Ta N Ta N N Ta Ta N Ta N N Ta Ta N Ta N N Ta Ta N Ta N N Ta Ta N Ta N N Ta Ta N Ta N N Ta Ta N Ta N N Ta Ta N Ta N N Ta Ta N Ta N N Ta Ta N Ta N", "substrate_atoms": 30, "positions_from_the_learned_potential_A": [[-7.42, 0.01, 7.2], [-5.57, 2.63, 7.1], [-7.42, 2.63, 9.93], [-5.56, 0.01, 9.91], [-7.41, 0.0, 12.61], [-5.56, 2.62, 12.61], [-7.51, 2.82, 15.46], [-5.59, 0.18, 15.35], [-6.99, 0.26, 18.53], [-5.36, 2.72, 17.72], [-3.72, 0.01, 7.2], [-1.86, 2.63, 7.1], [-3.71, 2.63, 9.93], [-1.86, 0.01, 9.91], [-3.71, 0.0, 12.61], [-1.85, 2.62, 12.61], [-3.72, 2.78, 15.14], [-1.93, 0.17, 15.39], [-3.65, 0.18, 18.23], [-1.79, 2.88, 18.03], [-0.01, 0.01, 7.2], [-9.28, 2.63, 7.1], [-0.0, 2.63, 9.93], [-9.27, 0.01, 9.91], [0.0, 0.0, 12.61], [-9.27, 2.62, 12.61], [-0.0, 2.82, 15.36], [-9.19, 0.23, 15.27], [-10.91, 0.33, 17.91], [-9.04, 3.06, 18.4], [-2.14, 3.99, 31.3], [-3.77, 3.03, 30.7], [-6.19, 0.37, 30.42], [-5.93, 3.63, 30.52], [-2.45, 0.41, 30.06], [-4.53, 1.34, 29.59], [-3.64, 4.01, 28.96], [-5.54, 2.99, 28.46], [-2.07, 2.99, 28.06], [-2.1, 0.94, 28.05], [-4.24, 0.38, 27.67], [-6.13, 1.39, 27.12], [-5.26, 4.01, 26.57], [-1.62, 0.38, 26.05], [-3.74, 3.0, 25.64], [-3.77, 0.96, 25.64], [-5.87, 0.37, 25.24], [-2.22, 4.02, 24.72], [-6.9, 4.01, 24.15], [-3.26, 0.39, 23.63], [-5.38, 3.02, 23.19], [-5.4, 0.98, 23.24], [-1.96, 2.99, 22.85], [-3.85, 4.05, 22.28], [-2.99, 1.4, 21.77], [-4.96, 0.45, 21.21], [-6.87, 3.02, 20.75], [-1.47, 3.54, 20.9], [-3.64, 3.02, 20.46], [-5.34, 4.19, 19.8], [-7.7, 1.37, 31.3], [-9.33, 0.4, 30.7], [-0.63, 3.0, 30.42], [-0.36, 1.01, 30.52], [-8.01, 3.03, 30.06], [-10.09, 3.96, 29.59], [-9.2, 1.39, 28.96], [-11.1, 0.37, 28.46], [-7.63, 0.37, 28.06], [-7.66, 3.56, 28.05], [-9.8, 3.0, 27.67], [-0.57, 4.01, 27.12], [-10.82, 1.39, 26.57], [-7.18, 3.0, 26.05], [-9.3, 0.38, 25.64], [-9.33, 3.58, 25.64], [-0.31, 2.99, 25.24], [-7.78, 1.39, 24.71], [-1.35, 1.38, 24.17], [-8.81, 2.99, 23.62], [-10.95, 0.36, 23.24], [-10.94, 3.56, 23.22], [-7.5, 0.38, 22.81], [-9.42, 1.38, 22.33], [-8.47, 3.93, 21.74], [-10.57, 2.88, 21.22], [-1.51, 0.3, 20.8], [-7.07, 0.97, 20.8], [-9.23, 0.25, 20.55], [-11.01, 1.17, 20.02]], "relaxed_positions_A": [[-7.42, 0.01, 7.2], [-5.57, 2.63, 7.1], [-7.42, 2.63, 9.93], [-5.56, 0.01, 9.91], [-7.41, 0.0, 12.61], [-5.56, 2.62, 12.61], [-7.54, 2.74, 15.4], [-5.61, 0.11, 15.26], [-6.93, 0.17, 18.47], [-5.39, 2.63, 17.57], [-3.72, 0.01, 7.2], [-1.86, 2.63, 7.1], [-3.71, 2.63, 9.93], [-1.86, 0.01, 9.91], [-3.71, 0.0, 12.61], [-1.85, 2.62, 12.61], [-3.69, 2.72, 15.09], [-1.86, 0.1, 15.29], [-3.6, 0.11, 18.12], [-1.78, 2.84, 17.91], [-0.01, 0.01, 7.2], [-9.28, 2.63, 7.1], [-0.0, 2.63, 9.93], [-9.27, 0.01, 9.91], [0.0, 0.0, 12.61], [-9.27, 2.62, 12.61], [0.03, 2.77, 15.35], [-9.21, 0.14, 15.24], [-10.93, 0.29, 17.84], [-9.0, 2.99, 18.32], [-2.16, 3.94, 31.16], [-3.8, 2.97, 30.56], [-6.21, 0.32, 30.29], [-5.95, 3.58, 30.38], [-2.47, 0.35, 29.92], [-4.56, 1.29, 29.45], [-3.66, 3.96, 28.82], [-5.56, 2.94, 28.32], [-2.1, 2.94, 27.92], [-2.13, 0.89, 27.91], [-4.26, 0.33, 27.53], [-6.16, 1.34, 26.98], [-5.28, 3.96, 26.44], [-1.64, 0.32, 25.91], [-3.76, 2.95, 25.5], [-3.79, 0.91, 25.5], [-5.9, 0.32, 25.1], [-2.24, 3.97, 24.59], [-6.94, 3.96, 24.02], [-3.29, 0.33, 23.5], [-5.4, 2.97, 23.08], [-5.42, 0.91, 23.11], [-1.99, 2.94, 22.72], [-3.87, 4.0, 22.16], [-2.99, 1.35, 21.65], [-4.94, 0.4, 21.08], [-6.93, 2.99, 20.64], [-1.5, 3.5, 20.8], [-3.63, 2.98, 20.31], [-5.36, 4.17, 19.7], [-7.72, 1.32, 31.16], [-9.36, 0.35, 30.56], [-0.65, 2.94, 30.29], [-0.39, 0.96, 30.38], [-8.03, 2.98, 29.92], [-10.12, 3.91, 29.45], [-9.22, 1.34, 28.82], [-11.13, 0.31, 28.32], [-7.66, 0.32, 27.92], [-7.69, 3.51, 27.91], [-9.83, 2.95, 27.53], [-0.6, 3.96, 26.98], [-10.85, 1.33, 26.44], [-7.21, 2.94, 25.91], [-9.32, 0.33, 25.5], [-9.35, 3.53, 25.5], [-0.33, 2.94, 25.11], [-7.8, 1.35, 24.57], [-1.38, 1.34, 24.04], [-8.85, 2.94, 23.48], [-10.96, 0.32, 23.12], [-10.97, 3.5, 23.1], [-7.53, 0.33, 22.67], [-9.44, 1.34, 22.2], [-8.52, 3.9, 21.63], [-10.57, 2.88, 21.08], [-1.5, 0.26, 20.68], [-7.06, 0.93, 20.67], [-9.25, 0.23, 20.39], [-11.01, 1.21, 19.86]], "largest_force_eV_per_A": 0.031}, "run_times": ["structure search with the learned potential PET-MAD and D3 (90 atoms): 94 s on 16 vCPUs (AMD EPYC).", "r²SCAN+rVV10 relaxation of a slab in our DFT code, 3 runs (30 to 90 atoms): 94 to 484 s each on 16 vCPUs (Intel Xeon).", "r²SCAN+rVV10 single point of a slab in our DFT code, 3 runs (30 to 90 atoms): 58 to 265 s each on 16 vCPUs (Intel Xeon)."]}